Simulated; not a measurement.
{"formula": "Nb2Fe3Si", "space_group": "P6_3/mmc", "property": "magnetic ground state among collinear orders", "method": {"name": "r²SCAN", "program": "dft", "known_error": "On metals of V to Ni other than oxides and halides in our tests, it told rightly whether a magnet has a net moment or is an antiferromagnet in 82 of 96, made strong magnets' net moments 14% too large on average, and gave moments to 13 of 22 that have no magnetic order. Its competing phases and elements may have used any of our builds. Put on one zero, their energies agreed within 0.13 meV per atom in nine of ten, but about one magnetic run in fifty ended in another state."}, "notes": ["The moments are spins alone, and a site's is that within a sphere whose radius is about 0.4 of its atom's shortest bond.", "Plain r²SCAN's moments in the antiferromagnetic metals that we tested were about right where the measured ones are large, but 1 to 2 μB too high where those are about 2 μB or less. Plain r²SCAN also gives moments, small or large, to many metals that have no magnetic order."], "caution": "Some of these results are doubtful; see the notes after them.", "values": {"magnetic_order": "antiferromagnetic", "kind_of_order_is_decided_in_this_method": true, "net_moment_μB_per_formula_unit": 0.0, "site_moments_μB": {"Nb": [0.12, -0.12], "Fe": [2.29, -2.29]}, "list_of_orders": [{"order": "the ground state's order (spins opposed in none of the Fe–Fe pairs at 2.36 Å, none at 2.46 Å, none at 4.18 Å and all at 4.23 Å)", "energy_meV_per_magnetic_atom": -21}, {"order": "parallel spins", "energy_meV_per_magnetic_atom": 0}, {"order": "spins opposed in none of the Fe–Fe pairs at 2.36 Å, none at 2.46 Å, none at 4.18 Å and half at 4.23 Å", "energy_meV_per_magnetic_atom": 0.8}, {"order": "spins opposed in none of the Fe–Fe pairs at 2.36 Å, 2/3 at 2.46 Å, 2/3 at 4.18 Å and 2/3 at 4.23 Å", "energy_meV_per_magnetic_atom": 88}]}, "structure": {"cell": {"a": 4.821, "c": 7.979}, "sites": [["Nb", "4f", "1/3", "2/3", 0.0616], ["Fe", "6h", 0.8304, 0.6608, 0.25], ["Si", "2a", 0, 0, 0]], "relaxed_in": "r²SCAN", "starting_structure": "a calculated one, made by putting other elements into a structure from the Materials Project or the Crystallography Open Database and relaxing it with the learned potential PET-OMat"}, "ground_state": {"method": "r²SCAN", "program": "dft", "energy_above_hull_meV_per_atom": 0}, "notes_on_the_results": {"notes": ["By their coarse meshes of k-points, the list's energies can be several meV off.", "Spins are parallel out to 4.18 Å, and opposed in all of the Fe–Fe pairs at 4.23 Å and in none at 4.82 Å. The spins form alternating (001) layers, 4.0 Å apart.", "This is the lowest state found from 19 collinear starts. The list's distances and energies, per Fe, are from rougher runs with fewer k-points, on the structure relaxed from parallel spins. With the two compared states relaxed and with the full k-points, this state lies 23 meV per Fe below parallel spins. The list leaves out further states, from +94 up."]}}